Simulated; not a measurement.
{"formula": "MoRhPt4", "space_group": "C2/m", "property": "electric field gradients and quadrupole couplings", "method": {"name": "r²SCAN", "program": "dft", "known_error": "These runs use's own PAW data, which differ from the ground state's."}, "notes": ["The gradients are for atoms at rest. Vzz is the tensor's principal value of largest size. A coupling is the size of eQVzz/h, for the isotope's tabulated quadrupole moment Q (Stone, IAEA, INDC(NDS)-0833, 2021). A site's number counts its element's sites in the structure's order.", "Spin–orbit coupling is left out, which can move the gradients at and beside Pt. In our tests it moved some heavy elements' by next to nothing, and Bi's in Bi₂Se₃ by over half."], "caution": "Some of these results are doubtful; see the notes after them.", "values": {"sites": {"Mo": {"Vzz_1e21_V_per_m2": 2.81, "asymmetry": 0.17, "isotope": "95Mo", "quadrupole_coupling_size_MHz": 1.5, "highest_NQR_line_MHz": 0.446}, "Rh": {"Vzz_1e21_V_per_m2": 2.18, "asymmetry": 0.69}, "Pt1": {"Vzz_1e21_V_per_m2": -2.31, "asymmetry": 0.12, "Vzz_axis": "at 90° to its shortest bond (to Pt)"}, "Pt2": {"Vzz_1e21_V_per_m2": -1.86, "asymmetry": 0.65, "Vzz_axis": "at 90° to its shortest bond (to Pt)"}}}, "structure": {"cell": {"a": 4.786, "b": 8.315, "c": 4.792, "beta": 109.93}, "sites": [["Mo", "2a", 0, 0, 0], ["Rh", "2d", 0, 0.5, 0.5], ["Pt", "4g", 0, 0.3356, 0], ["Pt", "4h", 0, 0.1626, 0.5]], "relaxed_in": "r²SCAN", "starting_structure": "a calculated one from the Alexandria database"}, "ground_state": {"method": "r²SCAN", "program": "dft", "energy_above_hull_meV_per_atom": 43, "magnetic_order": "none"}, "notes_on_the_results": {"notes": ["At Pt2, a coarser mesh of k-points changes the gradient by 6%.", "By Löwdin's projections in the DFT code, Pt1's d orbitals hold 8.90 electrons, and dxy + dx²−y² − (dxz + dyz)/2 − dz² is −0.04, with z along the axis of Vzz; Pt2's d orbitals hold 8.88 electrons, and dxy + dx²−y² − (dxz + dyz)/2 − dz² is −0.03, with z along the axis of Vzz. These counts move charge from anions to cations, so they compare only between sites with like neighbours, and to about 0.03 electron. A positive imbalance makes Vzz more positive, but uneven p orbitals, which aren't counted, often outweigh it.", "The gradient at Pt1 and Pt2 is what is left of large parts that cancel.", "At Mo and Rh, a coarser mesh of k-points may change the gradient by up to a quarter, or by 0.04 × 10²¹ V/m² where it is small.", "We haven't compared a gradient at Pt1 and Pt2 with measurement, so the known error doesn't cover it."]}, "run_times": {"this_property": ["r²SCAN single point with electric field gradients (6 atoms, 4,500 k-points): 33 s on 16 vCPUs (Intel Xeon).", "r²SCAN single point with electric field gradients on a coarser k-mesh as a check (6 atoms, 13×13×13 k-mesh): 1.8 min on 4 vCPUs (Intel Xeon).", "r²SCAN single point (6 atoms, 972 k-points): 40 s on 4 vCPUs (AMD EPYC).", "Together these used 19 vCPU-minutes."]}}